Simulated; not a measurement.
{"formula": "Ba2Pd4Zn3In", "space_group": "P-4m2", "property": "plasma frequency and Fermi velocity", "method": {"name": "r²SCAN", "program": "The DFT code and BoltzTraP2 26.3.1", "known_error": "In our tests on 28 metals, its plasma frequencies missed the measured ones by 13% in the median and were mostly too high, most of all in the magnets Fe and FeSn, at 1.7 and 2.6 times the measured."}, "notes": ["BoltzTraP2 interpolated the bands from 234 irreducible k-points. The sums over the Fermi surface are at 300 K, without spin–orbit coupling. The plasma frequency is Drude's, unscreened. All electrons are taken to have one mean free path λ, which isn't calculated. Correlations that make electrons heavier are left out."], "values": {"plasma_frequency_eV": 3.74, "rms_fermi_velocity_1e5_m_per_s": 4.97, "resistivity_times_mean_free_path_1e-16_ohm_m2": 19.6, "lowest_plasma_frequency_eV": 2.82, "highest_plasma_frequency_eV": 4.13, "resistivity_times_mean_free_path_along_best_axis_1e-16_ohm_m2": 16.4, "resistivity_times_mean_free_path_along_worst_axis_1e-16_ohm_m2": 32.5}, "structure": {"cell": {"a": 4.518, "c": 10.702}, "sites": [["Ba", "2g", 0, 0.5, 0.236], ["Pd", "1a", 0, 0, 0], ["Pd", "1b", 0.5, 0.5, 0], ["Pd", "2g", 0, 0.5, 0.6361], ["Zn", "1c", 0.5, 0.5, 0.5], ["Zn", "2g", 0, 0.5, 0.8827], ["In", "1d", 0, 0, 0.5]], "relaxed_in": "r²SCAN", "starting_structure": "a calculated one from the Alexandria database"}, "ground_state": {"method": "r²SCAN", "program": "dft", "energy_above_hull_meV_per_atom": 71, "magnetic_order": "none"}, "notes_on_the_results": {"notes": ["The plasma frequency is 4.13 eV in the ab plane and 2.82 along c, with a root mean square of 3.74. On their own k-mesh, these sums have 0.48 states per eV and atom at the Fermi level.", "The resistivity times λ is 16.4 × 10⁻¹⁶ Ω m² in the ab plane and 32.5 along c, with a harmonic mean of 19.6."]}, "run_times": {"this_property": ["r²SCAN single point with band energies (10 atoms, 196 k-points, bands at 42 k-points): 27 s on 4 vCPUs (AMD EPYC).", "r²SCAN single point with band energies, 4 runs (10 atoms, 196 k-points): from 16 s (bands at 234 k-points) to 37 s (bands at 320 k-points) on 16 vCPUs (AMD EPYC), summing to 1.8 min.", "BoltzTraP2, band interpolation and Boltzmann transport, 3 runs (10 atoms, 9 bands): from 6 s (42 irreducible k-points) to 8 s (105 irreducible k-points) on 4 vCPUs (AMD EPYC), summing to 20 s.", "Together these used 31 vCPU-minutes."]}}